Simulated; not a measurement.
{"formula": "Gd3Co", "space_group": "Pnma", "property": "relaxed structure and formation energy", "method": {"name": "r²SCAN", "program": "dft", "known_error": "On magnetic metals in our tests, it missed measured formation enthalpies by 0.08 eV per atom and volumes by 2% on average. Its competing phases and elements may have used any of our builds. Put on one zero, their energies agreed within 0.13 meV per atom in nine of ten, but about one magnetic run in fifty ended in another state."}, "notes": ["A learned potential took the relaxation's first steps, and DFT finished it. No distortion of lower symmetry was looked for, except any that an order of spins or orbitals brings, so the crystal may be unstable against one.", "The hull is built from a list of measured and predicted phases of these elements, in the same method. Most of those were relaxed by a learned potential and then loosely by DFT, which in a few left the potential's cell as it was.", "In our tests the cohesive energies of 22 transition metals missed by 0.4 eV per atom on average, and a compound carries its elements' errors in proportion.", "The states at the Fermi level are averaged over about 0.1 eV.", "A label such as Gd1 counts that element's sites, in the structure's order.", "r²SCAN puts the magnetic metals Cr, Fe and Co too low in energy beside many of their compounds, so one that has been made can seem unstable, most of all where that element is among its competing phases. In our tests, the formation energies of CoSb, Co₂P, Zr₂Co, HfCo₂, FeGe, FeSi and Cr₃Si lay about 0.1 to 0.2 eV per atom above measured ones, but those of Pt's alloys with Cr or Fe (CrPt₃, FePt, FePt₃ and Fe₃Pt) lay about as far below.", "r²SCAN can give a metal moments that are too large, or that the real one lacks, and can choose the wrong order."], "caution": "Some of these results are doubtful; see the notes after them.", "values": {"formation_energy_eV_per_atom": -0.015, "energy_above_hull_meV_per_atom": 26, "cohesive_energy_eV_per_atom": 4.21, "band_gap_eV": 0.0, "states_at_fermi_level_per_eV_per_atom": 0.72, "unenhanced_sommerfeld_coefficient_mJ_per_K2_per_mol_of_atoms": 1.7, "density_g_per_cm3": 8.24, "volume_Å3_per_atom": 26.73, "magnetic_order": "antiferromagnetic", "kind_of_order_is_decided_in_this_method": false, "net_moment_μB_per_formula_unit": 0.0, "dimensions_of_bonding": 3, "is_polar": false, "nearest_neighbours_Å": {"Gd–Co": 2.7}, "neighbours": {"Gd1": "2 Co at 2.70 and 2.81 Å (138° apart) and 10 Gd at 3.53 to 3.74 Å", "Gd2": "3 Co (1 at 2.79, 1 at 2.87 and 1 at 3.46 Å, the nearest two 98° apart) and 10 Gd at 3.53 to 3.71 Å", "Co": "8 Gd (6 at 2.70 to 2.87 and 2 at 3.46 Å)"}, "lowest_mixture_of_other_formulas": [{"formula": "Gd", "share_of_atoms": 0.583}, {"formula": "Gd2Co3", "space_group": "Cmce", "share_of_atoms": 0.417, "formation_energy_eV_per_atom": -0.099, "structure_is_by_analogy": true}], "energy_above_that_mixture_meV_per_atom": 26}, "measured": ["Measured at an unlisted temperature: a = 7.050 Å, b = 9.540 Å and c = 6.320 Å (Strydom and Alberts, Journal of the Less-Common Metals 22, 511, 1970; COD 1525352). The relaxed volume is 0.6% larger. In the measured cell, the relaxed fractional coordinates put every atom within 0.05 Å of its measured place.", "Measured: density 8.29 g/cm³ (Fe3C type, single crystal, X-ray density, single-crystal X-ray diffraction).", "Measured: volume 26.57 Å³/atom (diffraction)."], "structure": {"cell": {"a": 6.927, "b": 9.771, "c": 6.319}, "sites": [["Gd", "4c", 0.0367, 0.25, 0.1377], ["Gd", "8d", 0.1735, 0.0687, 0.6789], ["Co", "4c", 0.3858, 0.25, 0.9491]], "relaxed_in": "r²SCAN", "before_relaxation": {"source": "a measured one from the Crystallography Open Database", "space_group": "Pnma", "cell": {"a": 7.05, "b": 9.54, "c": 6.32}, "sites": [["Gd", "4c", 0.0416, 0.25, 0.1372], ["Gd", "8d", 0.1758, 0.0651, 0.6738], ["Co", "4c", 0.388, 0.25, 0.9512]]}}, "notes_on_the_results": {"notes": ["The formation energy is relative to ferromagnetic hcp Gd and ferromagnetic fcc Co (lower in r²SCAN than its usual form).", "Another structure of this formula, one built by analogy with a form of Y₃Co, in space group P2_12_12_1, lies 1 meV per atom below the crystal, which counts as a tie, and its volume is about 2% larger.", "The relaxed crystal is itself among the listed phases, and the Materials Project or the COD lists a sample in its space group.", "The magnetic order is undecided, since the lowest states are too close to rank with confidence."]}, "run_times": {"relaxation_and_ground_state": ["r²SCAN single point (16 atoms, 24 k-points, spin-polarised): 2.1 min on 4 vCPUs (AMD EPYC).", "r²SCAN relaxation, 2 runs (16 atoms, spin-polarised, 6 steps): 59 s (96 k-points) and 2.0 min (90 k-points) on 16 vCPUs (AMD EPYC).", "r²SCAN single point, 84 runs (16 atoms, spin-polarised): from 20 s to 3.2 min (both of those: 90 k-points, light settings) on 16 vCPUs (AMD EPYC), summing to 93 min.", "r²SCAN single point with band energies (16 atoms, 240 k-points, bands at 116 k-points, spin-polarised): 2.8 min on 16 vCPUs (AMD EPYC).", "Together these used 26 vCPU-hours."]}}